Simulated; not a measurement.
{"material": "Nb₃Ga on Si(110)", "family": "metallic compounds on silicon and germanium", "design": {"semiconductor": "Si", "face": "(110)", "contact": "Nb3Ga"}, "name": "Nb₃Ga on Si(110)", "semiconductor": "Si", "semiconductor_face": "(110)", "contact": "Nb3Ga", "contact_structure": "relaxed from COD 1522559", "contact_space_group": "Pm-3n", "spin": "none, so any magnetic order is left out", "terminating_element": null, "segregated_element": null, "method": "Periodic cells of alternating semiconductor and contact, each with two interfaces and its own orientation of the contact, which takes the strain. The learned potential PET-MAD chose each cell's endings and arrangement. Our DFT code then relaxed all but the semiconductor's middle in r²SCAN (PAW, 480 eV). A barrier joins r²SCAN's Fermi level to the bulk's HSE06 band edges through the electrostatic potential in that middle, with spin–orbit coupling in the valence edge. It and the interface energy are means of the cell's two interfaces. The interface energy is against the bulk semiconductor and the strained contact, whose strain energy is the learned potential's, at the chemical potentials given, which are in the middle of any range that is left free, and against the pure element for any added atoms. That with no reservoir has each cell at the potentials that favour it least, of those that the two crystals allow. A relaxation has settled once its forces are under 0.12 eV/Å and the next step promises under 0.03 eV, or once they are under 0.35 eV/Å and two steps have gained under 0.03 eV.", "check_against_measurements": {"summary": "This method failed its comparison with measurements on such contacts. Against published barriers of 12 compound contacts on Si and Ge, half of them sputtered nitrides and most with one reading, it was 0.30 eV off (root mean square). The difference between two contacts was 0.36 eV off, which is worse than the 0.26 eV of predicting none, and had the right sign in only 7 of 18 pairs that differ by 0.2 eV or more. Three of the nitrides, including the worst miss, had an amorphous layer at the interface, which the calculation lacks, but it fails without them too. SiGe and interface energies are unchecked. So these values are this method's, and aren't known to be a real contact's.", "properties": {}}, "notes": ["every interface is clean and at 0 K; the search lets the outer 3 to 4 Å of each crystal mix, which for a reactive metal can take up most or all of the contact, as that may be only 11 Å thick", "the search is short and can miss the lowest arrangement, and the barriers have no image lowering or band bending", "the k-mesh is shifted to leave out the zone's centre, so states at a band's very edge aren't sampled; a negative barrier means that the Fermi level lies in the band, and its size is rough", "VASP supplied the band edges' small steps from the k-mesh to the true extrema, and the spin–orbit shift"], "caution": "Some of these results are doubtful; see the notes after them.", "electron_barrier_eV": 0.45, "hole_barrier_eV": 0.67, "hse06_band_gap_eV": 1.12, "interface_energy_J_per_m2": 0.15, "interface_energy_with_no_reservoir_J_per_m2": 0.28, "values_are": "means over the cells", "cells_without_a_result": 0, "barrier_standard_error_eV": 0.09, "barrier_standard_error_is": "from the difference between a cell's two interfaces", "chemical_potentials_against_the_elements_eV": {"Si": 0.0, "Nb": -0.16, "Ga": -0.47}, "cells": [{"contact_face": "(210)", "contact_strains_percent": [5.4, -0.0], "area_angstrom2": 62.8, "formula": "Ga10Nb37Si74", "electron_barrier_eV": 0.34, "hole_barrier_eV": 0.77, "interface_energy_J_per_m2": 0.11, "depth_of_the_deepest_atom_whose_bonding_differs_from_the_bulks_angstrom": 3.9, "k_mesh": [6, 2, 1], "largest_force_eV_per_angstrom": 0.113, "relaxation_settled": true, "thickest_mixed_layer_angstrom": 3.8, "contact_atoms": 47, "contact_atoms_over_3.6_angstrom_from_the_semiconductors": 22, "structure_from_the_learned_potential": {"lattice_angstrom": [[0.0, 5.44, 0.0], [-11.539, 0.0, 0.0], [2.348, 0.099, 35.519]], "species": ["Nb", "Nb", "Nb", "Nb", "Ga", "Nb", "Si", "Nb", "Ga", "Si", "Nb", "Nb", "Nb", "Nb", "Si", "Si", "Si", "Si", "Si", "Si", "Nb", "Si", "Si", "Si", "Si", "Si", "Si", "Si", "Si", "Si", "Si", "Si", "Si", "Si", "Si", "Si", "Si", "Si", "Si", "Si", "Si", "Si", "Si", "Si", "Si", "Si", "Si", "Si", "Si", "Si", "Si", "Si", "Si", "Si", "Si", "Si", "Si", "Si", "Si", "Si", "Si", "Si", "Si", "Si", "Si", "Si", "Si", "Si", "Si", "Si", "Si", "Si", "Si", "Si", "Si", "Si", "Si", "Si", "Si", "Si", "Si", "Nb", "Si", "Nb", "Si", "Si", "Si", "Si", "Nb", "Nb", "Nb", "Nb", "Si", "Ga", "Nb", "Ga", "Nb", "Ga", "Nb", "Nb", "Nb", "Nb", "Nb", "Ga", "Nb", "Nb", "Ga", "Nb", "Nb", "Nb", "Nb", "Ga", "Nb", "Nb", "Ga", "Nb", "Nb", "Nb", "Nb", "Ga", "Nb"], "cartesian_positions_angstrom": [[-0.107, 1.342, -14.427], [-0.11, 4.093, -14.44], [-3.112, 5.451, -14.383], [-8.863, 5.473, -14.34], [-5.958, 5.484, -14.34], [-4.79, 2.737, -13.844], [-9.288, 2.774, -13.536], [-2.405, 2.637, -12.53], [-1.358, 5.393, -12.428], [-11.37, 2.713, -12.245], [-7.222, 4.091, -12.197], [-7.187, 1.395, -12.076], [-4.293, 5.517, -11.888], [-10.128, 5.431, -11.708], [-4.976, 2.911, -11.324], [-9.2, 2.824, -10.956], [-2.482, 4.06, -10.452], [-2.446, 1.496, -10.033], [-0.474, 5.383, -9.961], [-7.877, 5.29, -9.92], [-0.09, 2.687, -9.75], [-5.913, 1.385, -9.709], [-4.055, 5.431, -9.284], [-9.906, 0.742, -9.011], [-7.617, 4.095, -7.835], [-5.745, 2.688, -7.726], [-1.85, 2.68, -7.799], [-9.537, 2.716, -7.73], [-11.166, 4.444, -7.797], [-3.781, 3.989, -7.532], [-1.912, 1.378, -5.809], [-9.618, 1.392, -5.761], [-5.801, 1.338, -5.786], [-0.001, 0.036, -5.736], [-7.72, -0.03, -5.825], [-3.842, 0.018, -5.719], [0.0, 4.08, -3.846], [-7.693, 4.08, -3.846], [-3.846, 4.08, -3.846], [-9.616, 2.72, -3.846], [-5.77, 2.72, -3.846], [-1.923, 2.72, -3.846], [-9.616, 1.36, -1.923], [-5.77, 1.36, -1.923], [-1.923, 1.36, -1.923], [-7.693, 0.0, -1.923], [-3.846, 0.0, -1.923], [0.0, 0.0, -1.923], [-7.693, 4.08, 0.0], [-3.846, 4.08, 0.0], [0.0, 4.08, 0.0], [-5.77, 2.72, 0.0], [-1.923, 2.72, 0.0], [-9.616, 2.72, 0.0], [-5.77, 1.36, 1.923], [-1.923, 1.36, 1.923], [-9.616, 1.36, 1.923], [-3.846, 0.0, 1.923], [0.0, 0.0, 1.923], [-7.693, 0.0, 1.923], [-3.846, 4.08, 3.846], [0.0, 4.08, 3.846], [-7.693, 4.08, 3.846], [-1.923, 2.72, 3.846], [-9.616, 2.72, 3.846], [-5.77, 2.72, 3.846], [-1.921, 1.364, 5.722], [-9.58, 1.377, 5.838], [-5.757, 1.302, 5.736], [0.025, 0.04, 5.744], [-7.693, -0.025, 5.791], [-3.837, -0.029, 5.785], [-7.718, 3.986, 7.668], [-2.078, 2.711, 7.647], [-12.103, 4.504, 7.782], [-5.816, 2.643, 7.638], [-3.965, 4.085, 7.745], [-9.652, 2.512, 7.944], [-1.746, 0.763, 8.951], [-6.45, 4.652, 9.668], [-5.7, 1.417, 9.64], [-0.16, 2.735, 9.68], [-3.783, 5.324, 9.811], [-9.012, 4.157, 9.919], [-11.249, 5.443, 9.981], [-9.199, 1.39, 10.062], [-2.597, 2.925, 10.837], [-6.952, 2.893, 11.246], [-1.677, 5.528, 11.656], [-7.482, 0.191, 11.844], [-4.664, 4.189, 12.002], [-4.597, 1.484, 11.995], [-0.407, 2.794, 12.153], [-10.382, 5.459, 12.311], [-9.37, 2.795, 12.409], [-2.521, 2.883, 13.436], [-7.001, 2.849, 13.767], [-5.829, 0.128, 14.248], [-2.952, 0.143, 14.282], [-8.686, 0.114, 14.32], [-0.142, 4.194, 14.357], [-0.139, 1.426, 14.343], [-4.758, 2.851, 14.896], [-9.348, 2.83, 15.366], [-2.391, 2.823, 16.117], [-9.924, 0.108, 16.527], [-1.272, 0.111, 16.6], [-7.034, 4.197, 16.55], [-7.039, 1.478, 16.555], [-4.145, 0.119, 16.625], [-0.109, 2.825, 17.141], [-4.73, 2.836, 17.725], [-9.351, 2.824, 18.292], [-5.319, 0.114, 18.816], [-8.185, 0.11, 18.824], [-2.416, 4.197, 18.889], [-2.417, 1.478, 18.897], [-11.077, 0.112, 18.911], [-7.066, 2.827, 19.359], [-0.099, 2.83, 20.057], [-4.73, 2.844, 20.569]]}, "structure_relaxed_in_r2scan": {"lattice_angstrom": [[0.0, 5.44, 0.0], [-11.539, 0.0, 0.0], [2.342, 0.124, 35.454]], "species": ["Nb", "Nb", "Nb", "Nb", "Ga", "Nb", "Si", "Nb", "Ga", "Si", "Nb", "Nb", "Nb", "Nb", "Si", "Si", "Si", "Si", "Si", "Si", "Nb", "Si", "Si", "Si", "Si", "Si", "Si", "Si", "Si", "Si", "Si", "Si", "Si", "Si", "Si", "Si", "Si", "Si", "Si", "Si", "Si", "Si", "Si", "Si", "Si", "Si", "Si", "Si", "Si", "Si", "Si", "Si", "Si", "Si", "Si", "Si", "Si", "Si", "Si", "Si", "Si", "Si", "Si", "Si", "Si", "Si", "Si", "Si", "Si", "Si", "Si", "Si", "Si", "Si", "Si", "Si", "Si", "Si", "Si", "Si", "Si", "Nb", "Si", "Nb", "Si", "Si", "Si", "Si", "Nb", "Nb", "Nb", "Nb", "Si", "Ga", "Nb", "Ga", "Nb", "Ga", "Nb", "Nb", "Nb", "Nb", "Nb", "Ga", "Nb", "Nb", "Ga", "Nb", "Nb", "Nb", "Nb", "Ga", "Nb", "Nb", "Ga", "Nb", "Nb", "Nb", "Nb", "Ga", "Nb"], "cartesian_positions_angstrom": [[-0.158, 1.356, -14.401], [-0.14, 4.092, -14.42], [-3.186, 5.456, -14.351], [-8.915, 5.41, -14.288], [-6.018, 5.443, -14.329], [-4.819, 2.682, -13.872], [-9.364, 2.641, -13.528], [-2.487, 2.595, -12.422], [-1.422, 5.361, -12.402], [-11.435, 2.812, -12.214], [-7.29, 4.04, -12.182], [-7.268, 1.345, -12.103], [-4.408, 5.572, -11.856], [-10.173, 5.507, -11.71], [-5.05, 2.885, -11.363], [-9.236, 2.792, -10.955], [-2.578, 4.117, -10.438], [-2.416, 1.595, -9.9], [-0.549, 5.379, -9.963], [-7.912, 5.316, -9.935], [-0.02, 2.653, -9.726], [-5.942, 1.41, -9.733], [-4.042, 5.515, -9.231], [-9.968, 0.669, -8.943], [-7.636, 4.103, -7.856], [-5.748, 2.706, -7.741], [-1.843, 2.734, -7.737], [-9.54, 2.689, -7.74], [-11.215, 4.394, -7.78], [-3.79, 4.015, -7.52], [-1.913, 1.374, -5.797], [-9.609, 1.382, -5.765], [-5.805, 1.362, -5.791], [0.002, 0.026, -5.733], [-7.71, -0.028, -5.833], [-3.858, 0.034, -5.708], [0.0, 4.08, -3.846], [-7.693, 4.08, -3.846], [-3.846, 4.08, -3.846], [-9.616, 2.72, -3.846], [-5.77, 2.72, -3.846], [-1.923, 2.72, -3.846], [-9.616, 1.36, -1.923], [-5.77, 1.36, -1.923], [-1.923, 1.36, -1.923], [-7.693, 0.0, -1.923], [-3.846, 0.0, -1.923], [0.0, 0.0, -1.923], [-7.693, 4.08, 0.0], [-3.846, 4.08, 0.0], [0.0, 4.08, 0.0], [-5.77, 2.72, 0.0], [-1.923, 2.72, 0.0], [-9.616, 2.72, 0.0], [-5.77, 1.36, 1.923], [-1.923, 1.36, 1.923], [-9.616, 1.36, 1.923], [-3.846, 0.0, 1.923], [0.0, 0.0, 1.923], [-7.693, 0.0, 1.923], [-3.846, 4.08, 3.846], [0.0, 4.08, 3.846], [-7.693, 4.08, 3.846], [-1.923, 2.72, 3.846], [-9.616, 2.72, 3.846], [-5.77, 2.72, 3.846], [-1.912, 1.351, 5.703], [-9.587, 1.384, 5.839], [-5.739, 1.32, 5.737], [0.023, 0.022, 5.758], [-7.688, -0.0, 5.782], [-3.822, -0.022, 5.773], [-7.709, 4.031, 7.667], [-2.097, 2.662, 7.628], [-12.17, 4.507, 7.786], [-5.814, 2.688, 7.633], [-3.932, 4.094, 7.73], [-9.631, 2.515, 7.931], [-1.814, 0.741, 8.948], [-6.452, 4.696, 9.689], [-5.774, 1.471, 9.651], [-0.203, 2.719, 9.68], [-3.896, 5.306, 9.831], [-9.062, 4.159, 9.896], [-11.296, 5.439, 9.959], [-9.305, 1.395, 10.025], [-2.607, 2.925, 10.843], [-6.972, 2.955, 11.253], [-1.734, 5.651, 11.652], [-7.562, 0.262, 11.791], [-4.674, 4.199, 12.015], [-4.605, 1.497, 12.013], [-0.423, 2.89, 12.159], [-10.439, 5.438, 12.321], [-9.385, 2.789, 12.381], [-2.547, 2.844, 13.43], [-7.07, 2.833, 13.771], [-5.861, 0.156, 14.243], [-2.981, 0.13, 14.262], [-8.701, 0.159, 14.316], [-0.186, 4.212, 14.384], [-0.158, 1.454, 14.356], [-4.795, 2.905, 14.895], [-9.389, 2.866, 15.385], [-2.407, 2.853, 16.117], [-9.953, 0.131, 16.511], [-1.332, 0.144, 16.616], [-7.074, 4.201, 16.52], [-7.076, 1.514, 16.523], [-4.198, 0.126, 16.591], [-0.19, 2.867, 17.135], [-4.769, 2.856, 17.709], [-9.359, 2.851, 18.27], [-5.356, 0.14, 18.8], [-8.209, 0.13, 18.797], [-2.463, 4.198, 18.865], [-2.452, 1.504, 18.906], [-11.13, 0.15, 18.888], [-7.135, 2.85, 19.286], [-0.143, 2.861, 20.025], [-4.778, 2.858, 20.543]]}}, {"contact_face": "(100)", "contact_strains_percent": [5.4, -0.6], "area_angstrom2": 83.7, "formula": "Ga18Nb59Si104", "electron_barrier_eV": 0.39, "hole_barrier_eV": 0.73, "interface_energy_J_per_m2": 0.25, "rough_electron_barriers_at_the_semiconductors_upper_and_lower_faces_from_the_field_in_its_middle_eV": [0.24, 0.54], "k_mesh": [6, 2, 1], "largest_force_eV_per_angstrom": 0.07, "relaxation_settled": true, "thickest_mixed_layer_angstrom": 0.6, "contact_atoms": 77, "contact_atoms_over_3.6_angstrom_from_the_semiconductors": 51, "structure_from_the_learned_potential": {"lattice_angstrom": [[0.0, 5.44, 0.0], [-15.386, 0.0, 0.0], [2.55, 1.271, 40.311]], "species": ["Nb", "Nb", "Nb", "Ga", "Ga", "Nb", "Ga", "Nb", "Nb", "Nb", "Nb", "Nb", "Nb", "Nb", "Nb", "Si", "Si", "Si", "Si", "Si", "Si", "Si", "Si", "Nb", "Si", "Si", "Si", "Si", "Si", "Si", "Si", "Si", "Si", "Si", "Si", "Si", "Si", "Si", "Si", "Si", "Si", "Si", "Si", "Si", "Si", "Si", "Si", "Si", "Si", "Si", "Si", "Si", "Si", "Si", "Si", "Si", "Si", "Si", "Si", "Si", "Si", "Si", "Si", "Si", "Si", "Si", "Si", "Si", "Si", "Si", "Si", "Si", "Si", "Si", "Si", "Si", "Si", "Si", "Si", "Si", "Si", "Si", "Si", "Si", "Si", "Si", "Si", "Si", "Si", "Si", "Si", "Si", "Si", "Si", "Si", "Si", "Si", "Si", "Si", "Si", "Si", "Si", "Si", "Si", "Si", "Si", "Si", "Si", "Si", "Si", "Si", "Si", "Si", "Nb", "Si", "Si", "Si", "Si", "Si", "Si", "Si", "Nb", "Nb", "Nb", "Nb", "Nb", "Nb", "Nb", "Nb", "Nb", "Ga", "Ga", "Ga", "Nb", "Nb", "Nb", "Ga", "Ga", "Ga", "Nb", "Nb", "Nb", "Nb", "Nb", "Nb", "Nb", "Nb", "Nb", "Ga", "Ga", "Ga", "Nb", "Nb", "Nb", "Nb", "Nb", "Nb", "Nb", "Nb", "Nb", "Ga", "Ga", "Ga", "Nb", "Nb", "Nb", "Nb", "Nb", "Nb", "Nb", "Nb", "Nb", "Ga", "Ga", "Ga", "Nb", "Nb", "Nb", "Nb", "Nb", "Nb"], "cartesian_positions_angstrom": [[-15.379, 4.63, -15.086], [-5.119, 4.633, -14.999], [-10.273, 4.646, -15.025], [-10.284, 1.884, -14.108], [-15.387, 1.872, -14.12], [-12.859, 3.291, -13.933], [-5.018, 1.86, -13.966], [-2.527, 3.268, -13.891], [-7.736, 3.31, -13.826], [-2.51, 0.536, -13.778], [-12.833, 0.592, -13.804], [-7.733, 0.614, -13.709], [-5.083, 4.714, -12.357], [-10.346, 4.738, -12.344], [-15.327, 4.594, -12.304], [-11.555, 2.183, -11.932], [-6.3, 2.196, -11.858], [-1.21, 2.054, -11.85], [-9.117, 2.205, -11.764], [-14.128, 2.086, -11.796], [-2.485, 4.445, -11.582], [-12.844, 4.53, -11.591], [-7.693, 4.556, -11.563], [-3.783, 1.946, -11.372], [-3.872, 5.243, -9.774], [-0.022, 5.341, -9.746], [-11.538, 5.444, -9.728], [-9.495, 1.283, -9.613], [-5.768, 1.416, -9.614], [-13.504, 1.362, -9.6], [-1.909, 1.347, -9.565], [-7.59, 5.4, -9.42], [-0.002, 4.066, -7.748], [-11.524, 4.091, -7.772], [-9.633, 2.705, -7.718], [-3.837, 4.093, -7.701], [-13.448, 2.75, -7.715], [-1.926, 2.733, -7.678], [-5.733, 2.72, -7.643], [-7.677, 4.002, -7.592], [-13.462, 1.37, -5.788], [-9.627, 1.344, -5.78], [-5.755, 1.337, -5.749], [-1.906, 1.359, -5.763], [-11.547, -0.011, -5.807], [-7.694, 0.007, -5.741], [-3.834, 0.015, -5.773], [0.014, -0.012, -5.81], [-11.539, 4.08, -3.846], [-7.693, 4.08, -3.846], [-3.846, 4.08, -3.846], [0.0, 4.08, -3.846], [-9.616, 2.72, -3.846], [-5.77, 2.72, -3.846], [-1.923, 2.72, -3.846], [-13.462, 2.72, -3.846], [-9.616, 1.36, -1.923], [-5.77, 1.36, -1.923], [-1.923, 1.36, -1.923], [-13.462, 1.36, -1.923], [-7.693, 0.0, -1.923], [-3.846, 0.0, -1.923], [0.0, 0.0, -1.923], [-11.539, 0.0, -1.923], [-7.693, 4.08, 0.0], [-3.846, 4.08, 0.0], [0.0, 4.08, 0.0], [-11.539, 4.08, 0.0], [-5.77, 2.72, 0.0], [-1.923, 2.72, 0.0], [-13.462, 2.72, 0.0], [-9.616, 2.72, 0.0], [-5.77, 1.36, 1.923], [-1.923, 1.36, 1.923], [-13.462, 1.36, 1.923], [-9.616, 1.36, 1.923], [-3.846, 0.0, 1.923], [0.0, 0.0, 1.923], [-11.539, 0.0, 1.923], [-7.693, 0.0, 1.923], [-3.846, 4.08, 3.846], [0.0, 4.08, 3.846], [-11.539, 4.08, 3.846], [-7.693, 4.08, 3.846], [-1.923, 2.72, 3.846], [-13.462, 2.72, 3.846], [-9.616, 2.72, 3.846], [-5.77, 2.72, 3.846], [-1.927, 1.343, 5.77], [-13.466, 1.341, 5.768], [-9.629, 1.375, 5.783], [-5.765, 1.377, 5.784], [-0.005, -0.006, 5.769], [-11.539, 0.001, 5.792], [-7.697, 0.045, 5.742], [-3.855, 0.003, 5.791], [-7.697, 4.097, 7.627], [-15.389, 4.031, 7.675], [-13.427, 2.702, 7.674], [-1.969, 2.704, 7.677], [-9.61, 2.755, 7.696], [-5.785, 2.756, 7.698], [-3.844, 4.079, 7.732], [-11.552, 4.075, 7.732], [-15.395, 0.033, 9.505], [-9.629, 1.324, 9.553], [-5.776, 1.326, 9.559], [-7.7, 5.355, 9.607], [-13.382, 1.444, 9.67], [-2.027, 1.447, 9.674], [-11.489, 5.314, 9.736], [-3.917, 5.313, 9.743], [-7.678, 3.641, 11.334], [-15.4, 1.717, 11.385], [-2.303, 3.16, 11.396], [-13.109, 3.158, 11.393], [-10.302, 4.621, 11.725], [-5.116, 4.611, 11.728], [-10.282, 1.841, 11.754], [-15.401, 4.483, 11.758], [-5.123, 1.832, 11.762], [-7.704, 0.801, 12.165], [-2.665, 0.384, 12.223], [-12.742, 0.387, 12.218], [-11.571, 3.199, 13.648], [-3.835, 3.198, 13.655], [-8.983, 3.265, 13.65], [-6.418, 3.259, 13.663], [-14.134, 3.127, 13.762], [-1.277, 3.122, 13.768], [-15.397, 0.477, 13.868], [-10.273, 0.49, 13.94], [-5.125, 0.483, 13.948], [-7.702, 0.539, 14.93], [-2.58, 0.46, 14.987], [-12.825, 0.462, 14.977], [-7.705, 3.24, 16.206], [-2.598, 3.187, 16.256], [-12.814, 3.189, 16.245], [-5.159, 1.871, 16.291], [-15.398, 1.848, 16.29], [-10.25, 1.873, 16.282], [-5.134, 4.571, 16.304], [-15.4, 4.557, 16.294], [-10.273, 4.57, 16.292], [-7.702, 0.513, 17.491], [-2.582, 0.473, 17.516], [-12.835, 0.474, 17.499], [-5.143, 0.5, 18.822], [-15.4, 0.481, 18.818], [-10.264, 0.5, 18.802], [-6.395, 3.222, 18.804], [-1.274, 3.201, 18.825], [-11.52, 3.208, 18.801], [-9.004, 3.224, 18.797], [-3.889, 3.211, 18.826], [-14.147, 3.205, 18.81], [-7.704, 0.505, 20.112], [-2.584, 0.493, 20.127], [-12.834, 0.492, 20.11], [-7.693, 3.222, 21.346], [-2.585, 3.213, 21.381], [-12.836, 3.211, 21.327], [-5.138, 1.86, 21.391], [-15.411, 1.849, 21.366], [-10.258, 1.862, 21.351], [-5.134, 4.578, 21.386], [-15.412, 4.563, 21.361], [-10.264, 4.571, 21.344], [-7.696, 0.498, 22.623], [-2.585, 0.488, 22.657], [-12.84, 0.482, 22.615], [-5.139, 0.512, 23.986], [-15.407, 0.486, 23.927], [-10.261, 0.508, 23.912], [-6.385, 3.221, 23.892], [-1.273, 3.19, 23.914], [-11.522, 3.203, 23.837], [-9.019, 3.22, 23.848], [-3.872, 3.218, 23.956], [-14.156, 3.201, 23.838]]}, "structure_relaxed_in_r2scan": {"lattice_angstrom": [[0.0, 5.44, 0.0], [-15.386, 0.0, 0.0], [2.548, 1.296, 40.216]], "species": ["Nb", "Nb", "Nb", "Ga", "Ga", "Nb", "Ga", "Nb", "Nb", "Nb", "Nb", "Nb", "Nb", "Nb", "Nb", "Si", "Si", "Si", "Si", "Si", "Si", "Si", "Si", "Nb", "Si", "Si", "Si", "Si", "Si", "Si", "Si", "Si", "Si", "Si", "Si", "Si", "Si", "Si", "Si", "Si", "Si", "Si", "Si", "Si", "Si", "Si", "Si", "Si", "Si", "Si", "Si", "Si", "Si", "Si", "Si", "Si", "Si", "Si", "Si", "Si", "Si", "Si", "Si", "Si", "Si", "Si", "Si", "Si", "Si", "Si", "Si", "Si", "Si", "Si", "Si", "Si", "Si", "Si", "Si", "Si", "Si", "Si", "Si", "Si", "Si", "Si", "Si", "Si", "Si", "Si", "Si", "Si", "Si", "Si", "Si", "Si", "Si", "Si", "Si", "Si", "Si", "Si", "Si", "Si", "Si", "Si", "Si", "Si", "Si", "Si", "Si", "Si", "Si", "Nb", "Si", "Si", "Si", "Si", "Si", "Si", "Si", "Nb", "Nb", "Nb", "Nb", "Nb", "Nb", "Nb", "Nb", "Nb", "Ga", "Ga", "Ga", "Nb", "Nb", "Nb", "Ga", "Ga", "Ga", "Nb", "Nb", "Nb", "Nb", "Nb", "Nb", "Nb", "Nb", "Nb", "Ga", "Ga", "Ga", "Nb", "Nb", "Nb", "Nb", "Nb", "Nb", "Nb", "Nb", "Nb", "Ga", "Ga", "Ga", "Nb", "Nb", "Nb", "Nb", "Nb", "Nb", "Nb", "Nb", "Nb", "Ga", "Ga", "Ga", "Nb", "Nb", "Nb", "Nb", "Nb", "Nb"], "cartesian_positions_angstrom": [[-15.369, 4.639, -15.032], [-5.129, 4.602, -14.916], [-10.29, 4.632, -14.961], [-10.301, 1.876, -14.098], [-15.409, 1.888, -14.065], [-12.864, 3.263, -13.935], [-5.056, 1.86, -13.88], [-2.545, 3.242, -13.846], [-7.783, 3.29, -13.85], [-2.52, 0.52, -13.695], [-12.868, 0.549, -13.826], [-7.74, 0.601, -13.688], [-5.093, 4.669, -12.335], [-10.297, 4.648, -12.374], [-15.31, 4.546, -12.263], [-11.579, 2.089, -11.95], [-6.4, 2.211, -11.767], [-1.242, 2.086, -11.781], [-9.095, 2.113, -11.745], [-14.099, 2.061, -11.768], [-2.466, 4.357, -11.537], [-12.815, 4.489, -11.585], [-7.668, 4.507, -11.549], [-3.833, 1.912, -11.345], [-3.841, 5.233, -9.794], [-0.018, 5.326, -9.719], [-11.54, 5.44, -9.719], [-9.493, 1.277, -9.585], [-5.807, 1.404, -9.584], [-13.518, 1.337, -9.57], [-1.888, 1.32, -9.539], [-7.596, 5.357, -9.408], [-0.01, 4.077, -7.728], [-11.536, 4.097, -7.75], [-9.639, 2.705, -7.698], [-3.844, 4.108, -7.704], [-13.457, 2.749, -7.707], [-1.934, 2.734, -7.677], [-5.739, 2.72, -7.638], [-7.684, 3.991, -7.567], [-13.459, 1.368, -5.788], [-9.636, 1.355, -5.769], [-5.755, 1.343, -5.746], [-1.92, 1.365, -5.764], [-11.545, -0.01, -5.792], [-7.701, 0.015, -5.742], [-3.835, 0.009, -5.766], [0.003, -0.001, -5.794], [-11.539, 4.08, -3.846], [-7.693, 4.08, -3.846], [-3.846, 4.08, -3.846], [0.0, 4.08, -3.846], [-9.616, 2.72, -3.846], [-5.77, 2.72, -3.846], [-1.923, 2.72, -3.846], [-13.462, 2.72, -3.846], [-9.616, 1.36, -1.923], [-5.77, 1.36, -1.923], [-1.923, 1.36, -1.923], [-13.462, 1.36, -1.923], [-7.693, 0.0, -1.923], [-3.846, 0.0, -1.923], [0.0, 0.0, -1.923], [-11.539, 0.0, -1.923], [-7.693, 4.08, 0.0], [-3.846, 4.08, 0.0], [0.0, 4.08, 0.0], [-11.539, 4.08, 0.0], [-5.77, 2.72, 0.0], [-1.923, 2.72, 0.0], [-13.462, 2.72, 0.0], [-9.616, 2.72, 0.0], [-5.77, 1.36, 1.923], [-1.923, 1.36, 1.923], [-13.462, 1.36, 1.923], [-9.616, 1.36, 1.923], [-3.846, 0.0, 1.923], [0.0, 0.0, 1.923], [-11.539, 0.0, 1.923], [-7.693, 0.0, 1.923], [-3.846, 4.08, 3.846], [0.0, 4.08, 3.846], [-11.539, 4.08, 3.846], [-7.693, 4.08, 3.846], [-1.923, 2.72, 3.846], [-13.462, 2.72, 3.846], [-9.616, 2.72, 3.846], [-5.77, 2.72, 3.846], [-1.931, 1.344, 5.766], [-13.46, 1.343, 5.764], [-9.621, 1.371, 5.777], [-5.768, 1.372, 5.779], [-0.003, -0.01, 5.772], [-11.531, -0.006, 5.789], [-7.694, 0.028, 5.743], [-3.859, -0.006, 5.79], [-7.696, 4.085, 7.626], [-15.391, 4.017, 7.671], [-13.424, 2.695, 7.685], [-1.972, 2.693, 7.688], [-9.606, 2.74, 7.7], [-5.786, 2.739, 7.704], [-3.848, 4.074, 7.725], [-11.546, 4.072, 7.723], [-15.391, 0.012, 9.507], [-9.605, 1.324, 9.575], [-5.788, 1.325, 9.582], [-7.696, 5.351, 9.572], [-13.365, 1.447, 9.667], [-2.037, 1.447, 9.674], [-11.484, 5.342, 9.709], [-3.915, 5.336, 9.717], [-7.686, 3.716, 11.369], [-15.393, 1.616, 11.384], [-2.26, 3.16, 11.388], [-13.15, 3.163, 11.382], [-10.375, 4.501, 11.679], [-5.026, 4.499, 11.69], [-10.296, 1.939, 11.727], [-15.398, 4.352, 11.695], [-5.1, 1.924, 11.742], [-7.702, 0.995, 12.036], [-2.656, 0.328, 12.201], [-12.744, 0.327, 12.188], [-11.576, 3.187, 13.662], [-3.826, 3.182, 13.671], [-8.983, 3.289, 13.677], [-6.415, 3.286, 13.687], [-14.136, 3.086, 13.78], [-1.268, 3.092, 13.786], [-15.398, 0.418, 13.87], [-10.263, 0.505, 13.864], [-5.139, 0.5, 13.884], [-7.702, 0.638, 14.863], [-2.587, 0.438, 14.953], [-12.816, 0.48, 14.944], [-7.696, 3.302, 16.212], [-2.592, 3.172, 16.276], [-12.822, 3.174, 16.253], [-5.164, 1.893, 16.253], [-15.383, 1.838, 16.283], [-10.219, 1.898, 16.236], [-5.118, 4.584, 16.266], [-15.428, 4.55, 16.323], [-10.302, 4.58, 16.238], [-7.7, 0.537, 17.459], [-2.555, 0.462, 17.517], [-12.847, 0.416, 17.498], [-5.141, 0.52, 18.787], [-15.397, 0.503, 18.816], [-10.257, 0.536, 18.739], [-6.365, 3.144, 18.776], [-1.245, 3.143, 18.834], [-11.496, 3.164, 18.773], [-9.024, 3.345, 18.756], [-3.906, 3.336, 18.816], [-14.17, 3.306, 18.8], [-7.698, 0.556, 20.066], [-2.588, 0.48, 20.118], [-12.804, 0.581, 20.074], [-7.694, 3.239, 21.285], [-2.59, 3.23, 21.363], [-12.829, 3.221, 21.296], [-5.115, 1.883, 21.34], [-15.393, 1.869, 21.341], [-10.217, 1.883, 21.29], [-5.167, 4.584, 21.348], [-15.44, 4.575, 21.34], [-10.285, 4.579, 21.238], [-7.713, 0.479, 22.547], [-2.564, 0.52, 22.624], [-12.869, 0.44, 22.538], [-5.157, 0.556, 23.898], [-15.406, 0.515, 23.903], [-10.277, 0.517, 23.81], [-6.371, 3.251, 23.817], [-1.25, 3.264, 23.881], [-11.514, 3.205, 23.793], [-9.069, 3.247, 23.754], [-3.893, 3.264, 23.925], [-14.174, 3.172, 23.784]]}}, {"contact_face": "(110)", "contact_strains_percent": [5.4, 5.4], "area_angstrom2": 41.8, "formula": "Ga6Nb27Si55", "electron_barrier_eV": 0.6, "hole_barrier_eV": 0.52, "interface_energy_J_per_m2": -0.12, "rough_electron_barriers_at_the_semiconductors_upper_and_lower_faces_from_the_field_in_its_middle_eV": [0.91, 0.3], "depth_of_the_deepest_atom_whose_bonding_differs_from_the_bulks_angstrom": 3.9, "k_mesh": [6, 4, 1], "largest_force_eV_per_angstrom": 0.089, "relaxation_settled": true, "thickest_mixed_layer_angstrom": 2.4, "contact_atoms": 33, "contact_atoms_over_3.6_angstrom_from_the_semiconductors": 18, "structure_from_the_learned_potential": {"lattice_angstrom": [[0.0, 5.44, 0.0], [-7.693, 0.0, 0.0], [-0.624, -2.393, 39.418]], "species": ["Ga", "Ga", "Nb", "Nb", "Nb", "Nb", "Nb", "Nb", "Si", "Si", "Si", "Si", "Si", "Si", "Si", "Nb", "Si", "Si", "Si", "Si", "Si", "Si", "Si", "Si", "Si", "Si", "Si", "Si", "Si", "Si", "Si", "Si", "Si", "Si", "Si", "Si", "Si", "Si", "Si", "Si", "Si", "Si", "Si", "Si", "Si", "Si", "Si", "Si", "Si", "Si", "Si", "Si", "Si", "Si", "Si", "Si", "Si", "Si", "Nb", "Nb", "Si", "Si", "Si", "Si", "Si", "Si", "Nb", "Nb", "Nb", "Nb", "Nb", "Nb", "Ga", "Ga", "Nb", "Nb", "Nb", "Nb", "Nb", "Nb", "Ga", "Ga", "Nb", "Nb", "Nb", "Nb", "Nb", "Nb"], "cartesian_positions_angstrom": [[-4.744, 2.892, -14.705], [-0.96, 5.67, -14.687], [-3.727, 5.633, -13.991], [-1.927, 2.947, -13.872], [-6.686, 4.314, -13.095], [-6.813, 1.591, -12.874], [-3.902, 2.93, -11.853], [-1.832, 5.67, -11.868], [-4.745, 5.634, -11.726], [-1.058, 3.052, -11.432], [-7.277, 5.239, -10.735], [-6.196, 3.175, -10.823], [-3.464, 4.762, -9.905], [-2.62, 1.722, -9.845], [-5.042, 1.415, -9.655], [-7.67, 1.775, -9.342], [-3.833, 4.04, -7.706], [-7.701, 4.379, -7.953], [-1.872, 2.744, -7.68], [-5.832, 2.774, -7.629], [-5.787, 1.359, -5.749], [-1.896, 1.355, -5.766], [-3.842, 0.023, -5.803], [0.0, -0.041, -5.797], [-3.846, 4.08, -3.846], [0.0, 4.08, -3.846], [-1.923, 2.72, -3.846], [-5.77, 2.72, -3.846], [-1.923, 1.36, -1.923], [-5.77, 1.36, -1.923], [0.0, 0.0, -1.923], [-3.846, 0.0, -1.923], [0.0, 4.08, 0.0], [-3.846, 4.08, 0.0], [-5.77, 2.72, 0.0], [-1.923, 2.72, 0.0], [-5.77, 1.36, 1.923], [-1.923, 1.36, 1.923], [-3.846, 0.0, 1.923], [0.0, 0.0, 1.923], [-3.846, 4.08, 3.846], [0.0, 4.08, 3.846], [-1.923, 2.72, 3.846], [-5.77, 2.72, 3.846], [-1.915, 1.349, 5.753], [-5.784, 1.369, 5.792], [0.007, -0.016, 5.798], [-3.861, 0.006, 5.76], [-3.878, 4.031, 7.639], [-1.905, 2.759, 7.628], [-5.797, 2.686, 7.757], [-7.678, 4.099, 7.767], [-3.883, 0.079, 9.437], [-1.881, 1.278, 9.424], [-5.795, 1.419, 9.772], [-7.681, 5.356, 9.794], [-3.672, 4.281, 11.41], [-2.026, 2.366, 11.467], [-4.804, 2.005, 12.254], [-0.939, 4.651, 12.314], [-6.032, 4.458, 12.414], [-7.56, 2.096, 12.718], [-3.459, 0.264, 13.544], [-2.944, 3.332, 13.64], [-5.51, 3.296, 14.459], [-1.29, 0.67, 14.486], [-6.271, 0.571, 14.666], [-0.698, 3.336, 14.992], [-3.477, 1.876, 15.734], [-3.479, 4.594, 15.948], [-6.41, 3.265, 16.83], [-0.502, 0.499, 16.876], [-5.409, 0.553, 17.562], [-1.578, 3.228, 17.668], [-2.582, 0.542, 18.498], [-4.418, 3.246, 18.47], [-7.313, 4.629, 19.43], [-7.319, 1.898, 19.412], [-2.534, 3.266, 20.347], [-4.384, 0.529, 20.34], [-1.546, 0.537, 21.168], [-5.382, 3.258, 21.156], [-6.387, 0.55, 21.98], [-0.546, 3.25, 21.986], [-3.468, 4.63, 22.931], [-3.467, 1.906, 22.917], [-6.43, 3.256, 23.827], [-0.571, 0.5, 23.859]]}, "structure_relaxed_in_r2scan": {"lattice_angstrom": [[0.0, 5.44, 0.0], [-7.693, 0.0, 0.0], [-0.614, -2.523, 39.29]], "species": ["Ga", "Ga", "Nb", "Nb", "Nb", "Nb", "Nb", "Nb", "Si", "Si", "Si", "Si", "Si", "Si", "Si", "Nb", "Si", "Si", "Si", "Si", "Si", "Si", "Si", "Si", "Si", "Si", "Si", "Si", "Si", "Si", "Si", "Si", "Si", "Si", "Si", "Si", "Si", "Si", "Si", "Si", "Si", "Si", "Si", "Si", "Si", "Si", "Si", "Si", "Si", "Si", "Si", "Si", "Si", "Si", "Si", "Si", "Si", "Si", "Nb", "Nb", "Si", "Si", "Si", "Si", "Si", "Si", "Nb", "Nb", "Nb", "Nb", "Nb", "Nb", "Ga", "Ga", "Nb", "Nb", "Nb", "Nb", "Nb", "Nb", "Ga", "Ga", "Nb", "Nb", "Nb", "Nb", "Nb", "Nb"], "cartesian_positions_angstrom": [[-4.743, 2.998, -14.689], [-0.958, 5.744, -14.701], [-3.702, 5.716, -14.006], [-1.958, 3.035, -13.864], [-6.701, 4.435, -13.104], [-6.863, 1.722, -12.88], [-3.924, 3.042, -11.845], [-1.845, 5.798, -11.871], [-4.764, 5.791, -11.797], [-1.069, 3.199, -11.433], [-7.31, 5.335, -10.714], [-6.214, 3.29, -10.832], [-3.57, 4.866, -9.898], [-2.649, 1.827, -9.864], [-5.046, 1.499, -9.704], [-7.714, 1.912, -9.402], [-3.834, 4.059, -7.699], [-7.707, 4.338, -7.98], [-1.885, 2.753, -7.655], [-5.8, 2.736, -7.631], [-5.784, 1.342, -5.75], [-1.882, 1.336, -5.772], [-3.836, 0.019, -5.791], [0.015, -0.07, -5.806], [-3.846, 4.08, -3.846], [0.0, 4.08, -3.846], [-1.923, 2.72, -3.846], [-5.77, 2.72, -3.846], [-1.923, 1.36, -1.923], [-5.77, 1.36, -1.923], [0.0, 0.0, -1.923], [-3.846, 0.0, -1.923], [0.0, 4.08, 0.0], [-3.846, 4.08, 0.0], [-5.77, 2.72, 0.0], [-1.923, 2.72, 0.0], [-5.77, 1.36, 1.923], [-1.923, 1.36, 1.923], [-3.846, 0.0, 1.923], [0.0, 0.0, 1.923], [-3.846, 4.08, 3.846], [0.0, 4.08, 3.846], [-1.923, 2.72, 3.846], [-5.77, 2.72, 3.846], [-1.928, 1.365, 5.767], [-5.801, 1.379, 5.796], [-0.01, -0.004, 5.804], [-3.875, 0.018, 5.763], [-3.91, 4.053, 7.651], [-1.928, 2.781, 7.652], [-5.836, 2.714, 7.753], [-7.702, 4.141, 7.794], [-3.955, 0.126, 9.443], [-1.923, 1.29, 9.451], [-5.848, 1.482, 9.77], [-7.702, 5.394, 9.843], [-3.774, 4.29, 11.382], [-2.06, 2.558, 11.391], [-4.767, 1.976, 12.225], [-0.912, 4.682, 12.352], [-6.072, 4.282, 12.429], [-7.538, 2.079, 12.678], [-3.434, 0.2, 13.528], [-2.881, 3.232, 13.617], [-5.428, 3.217, 14.487], [-1.257, 0.705, 14.486], [-6.215, 0.527, 14.604], [-0.616, 3.366, 14.957], [-3.401, 1.844, 15.765], [-3.426, 4.551, 15.936], [-6.364, 3.24, 16.823], [-0.43, 0.445, 16.848], [-5.369, 0.512, 17.545], [-1.516, 3.215, 17.628], [-2.518, 0.556, 18.445], [-4.391, 3.21, 18.452], [-7.277, 4.588, 19.394], [-7.29, 1.861, 19.331], [-2.484, 3.266, 20.262], [-4.371, 0.468, 20.272], [-1.522, 0.513, 21.086], [-5.372, 3.224, 21.091], [-6.344, 0.55, 21.897], [-0.543, 3.187, 21.918], [-3.439, 4.594, 22.838], [-3.451, 1.873, 22.782], [-6.381, 3.242, 23.705], [-0.57, 0.46, 23.746]]}}, {"contact_face": "(100)", "contact_strains_percent": [5.4, -0.6], "area_angstrom2": 83.7, "formula": "Ga15Nb48Si104", "electron_barrier_eV": 0.46, "hole_barrier_eV": 0.66, "interface_energy_J_per_m2": 0.34, "k_mesh": [4, 4, 1], "largest_force_eV_per_angstrom": 0.11, "relaxation_settled": true, "thickest_mixed_layer_angstrom": 0.6, "contact_atoms": 63, "contact_atoms_over_3.6_angstrom_from_the_semiconductors": 35, "structure_from_the_learned_potential": {"lattice_angstrom": [[-7.693, 0.0, 0.0], [-3.846, -10.879, 0.0], [0.724, -4.966, 37.469]], "species": ["Nb", "Nb", "Nb", "Ga", "Ga", "Ga", "Nb", "Nb", "Nb", "Nb", "Nb", "Nb", "Nb", "Si", "Si", "Si", "Si", "Nb", "Si", "Si", "Si", "Nb", "Si", "Si", "Si", "Si", "Si", "Si", "Si", "Si", "Si", "Si", "Si", "Si", "Si", "Si", "Si", "Si", "Si", "Si", "Si", "Si", "Si", "Si", "Si", "Si", "Si", "Si", "Si", "Si", "Si", "Si", "Si", "Si", "Si", "Si", "Si", "Si", "Si", "Si", "Si", "Si", "Si", "Si", "Si", "Si", "Si", "Si", "Si", "Si", "Si", "Si", "Si", "Si", "Si", "Si", "Si", "Si", "Si", "Si", "Si", "Si", "Si", "Si", "Si", "Si", "Si", "Si", "Si", "Si", "Si", "Si", "Si", "Si", "Si", "Si", "Si", "Si", "Si", "Si", "Si", "Si", "Si", "Si", "Si", "Si", "Si", "Si", "Si", "Si", "Si", "Si", "Nb", "Si", "Si", "Si", "Nb", "Si", "Si", "Si", "Si", "Nb", "Nb", "Nb", "Nb", "Nb", "Nb", "Nb", "Ga", "Ga", "Ga", "Nb", "Nb", "Nb", "Ga", "Ga", "Ga", "Nb", "Nb", "Nb", "Nb", "Nb", "Nb", "Nb", "Nb", "Nb", "Ga", "Ga", "Ga", "Nb", "Nb", "Nb", "Nb", "Nb", "Nb", "Nb", "Nb", "Nb", "Ga", "Ga", "Ga", "Nb", "Nb", "Nb", "Nb", "Nb", "Nb"], "cartesian_positions_angstrom": [[-7.089, -9.525, -15.005], [-3.278, -5.898, -14.696], [-7.015, -2.23, -14.651], [-5.118, -0.221, -13.91], [-5.332, -7.788, -13.904], [-8.9, -4.113, -13.816], [-8.041, -6.893, -13.777], [-4.268, -10.386, -13.77], [-2.311, -1.322, -13.752], [-6.191, -5.03, -13.558], [-10.15, -8.428, -13.571], [-3.98, -3.429, -13.468], [-7.045, -9.564, -12.212], [-4.194, -6.286, -12.109], [-7.992, -1.414, -12.032], [-6.012, -2.783, -11.832], [-4.05, -1.292, -11.749], [-9.458, -5.601, -11.668], [-2.085, -2.936, -11.599], [-4.495, -8.863, -11.65], [-6.813, -6.859, -11.518], [-10.009, -10.55, -11.462], [-9.031, -8.085, -11.267], [-3.842, -5.418, -9.762], [-5.764, -3.983, -9.746], [-7.562, -5.503, -9.656], [-5.813, -9.527, -9.705], [-3.923, -0.048, -9.671], [-1.902, -4.081, -9.558], [-0.101, -0.055, -9.531], [-9.633, -9.483, -9.28], [-3.906, -6.763, -7.786], [-5.723, -2.732, -7.746], [-5.805, -8.165, -7.761], [-3.802, -1.387, -7.728], [-7.674, -6.754, -7.671], [-1.872, -2.739, -7.647], [-7.643, -1.399, -7.649], [-9.636, -8.031, -7.537], [-9.616, -9.528, -5.734], [-5.765, -9.506, -5.802], [-5.752, -4.057, -5.785], [-1.931, -4.116, -5.748], [-7.669, -5.418, -5.75], [-3.87, -5.455, -5.799], [-3.832, -0.004, -5.796], [-0.004, 0.002, -5.76], [-7.693, -6.8, -3.846], [-3.846, -6.8, -3.846], [-3.846, -1.36, -3.846], [-7.693, -1.36, -3.846], [-5.77, -2.72, -3.846], [-1.923, -2.72, -3.846], [-5.77, -8.159, -3.846], [-9.616, -8.159, -3.846], [-5.77, -4.08, -1.923], [-1.923, -4.08, -1.923], [-5.77, -9.519, -1.923], [-9.616, -9.519, -1.923], [-3.846, 0.0, -1.923], [0.0, 0.0, -1.923], [-3.846, -5.44, -1.923], [-7.693, -5.44, -1.923], [-3.846, -1.36, 0.0], [-7.693, -1.36, 0.0], [-3.846, -6.8, 0.0], [-7.693, -6.8, 0.0], [-5.77, -8.159, 0.0], [-9.616, -8.159, 0.0], [-1.923, -2.72, 0.0], [-5.77, -2.72, 0.0], [-5.77, -9.519, 1.923], [-9.616, -9.519, 1.923], [-1.923, -4.08, 1.923], [-5.77, -4.08, 1.923], [-3.846, -5.44, 1.923], [-7.693, -5.44, 1.923], [0.0, 0.0, 1.923], [-3.846, 0.0, 1.923], [-3.846, -6.8, 3.846], [-7.693, -6.8, 3.846], [-7.693, -1.36, 3.846], [-3.846, -1.36, 3.846], [-1.923, -2.72, 3.846], [-5.77, -2.72, 3.846], [-9.616, -8.159, 3.846], [-5.77, -8.159, 3.846], [-1.899, -4.064, 5.798], [-5.794, -4.102, 5.751], [-9.63, -9.513, 5.8], [-5.765, -9.521, 5.759], [-0.004, -0.01, 5.801], [-3.846, 0.008, 5.735], [-7.711, -5.464, 5.786], [-3.839, -5.404, 5.747], [-3.825, -1.492, 7.536], [-5.822, -8.118, 7.645], [-3.899, -6.779, 7.646], [-5.788, -2.765, 7.671], [-9.662, -8.132, 7.734], [-7.655, -1.353, 7.758], [-7.741, -6.786, 7.75], [-1.861, -2.756, 7.784], [-3.824, -0.031, 9.272], [-5.673, -9.465, 9.528], [-3.864, -5.433, 9.553], [-9.535, -9.474, 9.679], [-7.649, 0.011, 9.701], [-5.899, -4.01, 9.661], [-7.693, -5.533, 9.75], [-1.923, -4.1, 9.761], [-4.438, -1.422, 11.266], [-7.303, -9.83, 11.457], [-6.658, -2.645, 11.516], [-3.676, -6.578, 11.588], [-1.279, -0.635, 11.647], [-4.001, -3.906, 11.662], [-9.416, -8.213, 11.754], [-7.454, -6.728, 11.839], [-5.473, -8.088, 12.036], [-1.573, -3.22, 12.103], [-10.272, -10.822, 12.212], [-9.484, -6.076, 13.472], [-3.315, -1.075, 13.565], [-7.27, -4.471, 13.558], [-3.464, -8.18, 13.755], [-5.35, -9.999, 13.771], [-5.425, -2.613, 13.774], [-4.559, -5.389, 13.812], [-8.136, -1.717, 13.9], [-8.342, -9.286, 13.911], [-6.454, -7.272, 14.646], [-2.489, -3.607, 14.686], [-6.376, 0.02, 15.001], [-4.395, -1.803, 16.225], [-4.453, -9.025, 16.25], [-8.311, -5.448, 16.055], [-7.267, -9.934, 16.276], [-3.484, -6.302, 16.147], [-7.3, -2.744, 16.239], [-1.572, -0.9, 16.252], [-9.268, -8.132, 16.196], [-5.49, -4.566, 16.214], [-2.521, -3.631, 17.431], [-6.371, 0.028, 17.552], [-6.384, -7.23, 17.385], [-8.293, -1.8, 18.73], [-8.275, -9.018, 18.75], [-4.466, -5.459, 18.711], [-5.45, -2.708, 18.741], [-5.441, -9.917, 18.766], [-9.281, -6.333, 18.701], [-3.438, -0.886, 18.726], [-3.456, -8.14, 18.77], [-7.296, -4.557, 18.705], [-2.522, -3.625, 19.912], [-6.368, 0.032, 20.035], [-6.354, -7.243, 20.082], [-4.491, -1.792, 21.235], [-4.425, -9.032, 21.406], [-8.28, -5.453, 21.214], [-7.258, -9.91, 21.25], [-3.474, -6.343, 21.27], [-7.324, -2.696, 21.214], [-1.596, -0.85, 21.228], [-9.263, -8.171, 21.322], [-5.476, -4.539, 21.191]]}, "structure_relaxed_in_r2scan": {"lattice_angstrom": [[-7.693, 0.0, 0.0], [-3.846, -10.879, 0.0], [0.691, -4.904, 37.492]], "species": ["Nb", "Nb", "Nb", "Ga", "Ga", "Ga", "Nb", "Nb", "Nb", "Nb", "Nb", "Nb", "Nb", "Si", "Si", "Si", "Si", "Nb", "Si", "Si", "Si", "Nb", "Si", "Si", "Si", "Si", "Si", "Si", "Si", "Si", "Si", "Si", "Si", "Si", "Si", "Si", "Si", "Si", "Si", "Si", "Si", "Si", "Si", "Si", "Si", "Si", "Si", "Si", "Si", "Si", "Si", "Si", "Si", "Si", "Si", "Si", "Si", "Si", "Si", "Si", "Si", "Si", "Si", "Si", "Si", "Si", "Si", "Si", "Si", "Si", "Si", "Si", "Si", "Si", "Si", "Si", "Si", "Si", "Si", "Si", "Si", "Si", "Si", "Si", "Si", "Si", "Si", "Si", "Si", "Si", "Si", "Si", "Si", "Si", "Si", "Si", "Si", "Si", "Si", "Si", "Si", "Si", "Si", "Si", "Si", "Si", "Si", "Si", "Si", "Si", "Si", "Si", "Nb", "Si", "Si", "Si", "Nb", "Si", "Si", "Si", "Si", "Nb", "Nb", "Nb", "Nb", "Nb", "Nb", "Nb", "Ga", "Ga", "Ga", "Nb", "Nb", "Nb", "Ga", "Ga", "Ga", "Nb", "Nb", "Nb", "Nb", "Nb", "Nb", "Nb", "Nb", "Nb", "Ga", "Ga", "Ga", "Nb", "Nb", "Nb", "Nb", "Nb", "Nb", "Nb", "Nb", "Nb", "Ga", "Ga", "Ga", "Nb", "Nb", "Nb", "Nb", "Nb", "Nb"], "cartesian_positions_angstrom": [[-7.102, -9.543, -15.014], [-3.282, -5.905, -14.632], [-6.966, -2.271, -14.652], [-5.112, -0.268, -13.902], [-5.331, -7.811, -13.907], [-8.893, -4.11, -13.812], [-8.035, -6.938, -13.763], [-4.249, -10.392, -13.782], [-2.32, -1.304, -13.795], [-6.15, -5.047, -13.551], [-10.073, -8.513, -13.656], [-3.972, -3.411, -13.489], [-7.016, -9.525, -12.244], [-4.224, -6.365, -12.023], [-7.979, -1.45, -12.066], [-5.946, -2.753, -11.814], [-3.987, -1.272, -11.731], [-9.45, -5.628, -11.71], [-2.093, -2.909, -11.58], [-4.461, -8.864, -11.63], [-6.853, -6.879, -11.476], [-10.02, -10.627, -11.462], [-9.053, -8.154, -11.303], [-3.878, -5.402, -9.758], [-5.794, -3.968, -9.737], [-7.58, -5.514, -9.664], [-5.788, -9.5, -9.701], [-3.922, 0.021, -9.692], [-1.927, -4.086, -9.567], [-0.11, -0.044, -9.497], [-9.719, -9.519, -9.272], [-3.916, -6.756, -7.789], [-5.736, -2.726, -7.733], [-5.809, -8.161, -7.753], [-3.813, -1.364, -7.752], [-7.68, -6.748, -7.674], [-1.889, -2.741, -7.649], [-7.662, -1.403, -7.644], [-9.639, -8.03, -7.557], [-9.618, -9.524, -5.744], [-5.768, -9.508, -5.801], [-5.753, -4.057, -5.782], [-1.946, -4.111, -5.749], [-7.677, -5.412, -5.752], [-3.875, -5.458, -5.796], [-3.833, -0.006, -5.801], [-0.006, -0.001, -5.762], [-7.693, -6.8, -3.846], [-3.846, -6.8, -3.846], [-3.846, -1.36, -3.846], [-7.693, -1.36, -3.846], [-5.77, -2.72, -3.846], [-1.923, -2.72, -3.846], [-5.77, -8.159, -3.846], [-9.616, -8.159, -3.846], [-5.77, -4.08, -1.923], [-1.923, -4.08, -1.923], [-5.77, -9.519, -1.923], [-9.616, -9.519, -1.923], [-3.846, 0.0, -1.923], [0.0, 0.0, -1.923], [-3.846, -5.44, -1.923], [-7.693, -5.44, -1.923], [-3.846, -1.36, 0.0], [-7.693, -1.36, 0.0], [-3.846, -6.8, 0.0], [-7.693, -6.8, 0.0], [-5.77, -8.159, 0.0], [-9.616, -8.159, 0.0], [-1.923, -2.72, 0.0], [-5.77, -2.72, 0.0], [-5.77, -9.519, 1.923], [-9.616, -9.519, 1.923], [-1.923, -4.08, 1.923], [-5.77, -4.08, 1.923], [-3.846, -5.44, 1.923], [-7.693, -5.44, 1.923], [0.0, 0.0, 1.923], [-3.846, 0.0, 1.923], [-3.846, -6.8, 3.846], [-7.693, -6.8, 3.846], [-7.693, -1.36, 3.846], [-3.846, -1.36, 3.846], [-1.923, -2.72, 3.846], [-5.77, -2.72, 3.846], [-9.616, -8.159, 3.846], [-5.77, -8.159, 3.846], [-1.893, -4.061, 5.796], [-5.784, -4.109, 5.751], [-9.627, -9.513, 5.8], [-5.762, -9.519, 5.761], [0.001, -0.011, 5.8], [-3.843, 0.005, 5.743], [-7.708, -5.463, 5.781], [-3.822, -5.409, 5.749], [-3.82, -1.492, 7.554], [-5.796, -8.118, 7.643], [-3.877, -6.78, 7.648], [-5.779, -2.773, 7.673], [-9.646, -8.157, 7.752], [-7.65, -1.361, 7.75], [-7.723, -6.795, 7.732], [-1.85, -2.765, 7.788], [-3.737, -0.004, 9.27], [-5.654, -9.478, 9.494], [-3.836, -5.437, 9.566], [-9.534, -9.544, 9.689], [-7.669, -0.022, 9.698], [-5.876, -4.009, 9.661], [-7.662, -5.554, 9.736], [-1.885, -4.121, 9.755], [-4.401, -1.37, 11.299], [-7.282, -9.775, 11.46], [-6.599, -2.645, 11.473], [-3.668, -6.616, 11.577], [-1.302, -0.66, 11.627], [-4.003, -3.897, 11.708], [-9.47, -8.252, 11.729], [-7.51, -6.773, 11.812], [-5.475, -8.075, 12.064], [-1.537, -3.156, 12.018], [-10.285, -10.879, 12.24], [-9.482, -6.118, 13.488], [-3.382, -1.014, 13.653], [-7.305, -4.48, 13.548], [-3.442, -8.224, 13.794], [-5.36, -10.015, 13.779], [-5.419, -2.592, 13.76], [-4.559, -5.417, 13.808], [-8.121, -1.715, 13.903], [-8.341, -9.259, 13.899], [-6.486, -7.259, 14.649], [-2.475, -3.625, 14.625], [-6.349, 0.012, 15.01], [-4.412, -1.803, 16.245], [-4.449, -9.03, 16.276], [-8.323, -5.429, 16.078], [-7.252, -9.906, 16.3], [-3.447, -6.261, 16.166], [-7.284, -2.747, 16.271], [-1.605, -0.925, 16.252], [-9.297, -8.13, 16.185], [-5.514, -4.585, 16.196], [-2.519, -3.621, 17.421], [-6.373, 0.039, 17.562], [-6.361, -7.231, 17.379], [-8.303, -1.783, 18.743], [-8.302, -9.003, 18.767], [-4.457, -5.442, 18.722], [-5.458, -2.739, 18.752], [-5.436, -9.914, 18.785], [-9.283, -6.327, 18.702], [-3.452, -0.827, 18.737], [-3.474, -8.117, 18.788], [-7.323, -4.53, 18.704], [-2.538, -3.605, 19.926], [-6.394, 0.057, 20.066], [-6.399, -7.213, 20.109], [-4.5, -1.76, 21.243], [-4.437, -9.012, 21.412], [-8.31, -5.415, 21.212], [-7.247, -9.857, 21.293], [-3.464, -6.311, 21.306], [-7.308, -2.637, 21.235], [-1.63, -0.815, 21.214], [-9.314, -8.18, 21.319], [-5.509, -4.535, 21.187]]}}], "notes_on_the_results": {"notes": ["at hole barriers under 0.25 eV the Fermi level is inside r²SCAN's own valence band, whose holes may hold the barrier up", "in 2 of its 4 cells the two crystals have mixed, so the interface isn't abrupt: the barrier there is that of the mixed layer found, and not of the contact's own crystal and face, and the interface energy includes the heat of that reaction, as far as this thin cell and short search let it go", "the search could add or remove atoms at the chemical potentials given, as if from a reservoir, and the interface energy includes what that gained; had the two crystals been their only source, with pure elements left over, the same cells would give 0.28 J/m², or less if those elements reacted in turn"]}, "run_times": ["structure search with the learned potential PET-MAD, 4 runs (88 to 181 atoms): 453 to 1,365 s each on 16 vCPUs (AMD EPYC, Intel Xeon).", "r²SCAN relaxation in our DFT code, 4 runs (88 to 181 atoms): 114 to 696 s each on 16 vCPUs (AMD EPYC, Intel Xeon).", "r²SCAN single point in our DFT code (121 atoms): 412 s on 16 vCPUs (AMD EPYC).", "r²SCAN single point in our DFT code, 3 runs (88 to 181 atoms): 165 to 339 s each on 16 vCPUs (AMD EPYC, Intel Xeon)."]}